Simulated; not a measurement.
{"formula": "La2Pd2Au", "space_group": "Cmmm", "property": "optical response and colour of a metal", "method": {"name": "r²SCAN", "program": "dft", "known_error": "In our tests on 21 metals, its reflectance near 633 nm missed the measured one by 4 percentage points in the median, but by 19 to 28 in copper, TiN and AuAl₂, and in an earlier test by 38 in VN."}, "notes": ["The spectrum is that of independent particles, without local fields or spin–orbit coupling. The free electrons' damping isn't calculated, but taken as 0.1 eV. The transitions between bands are smeared by 0.1 eV, and their lifetimes, which would smooth peaks and dips, are left out.", "A reflectance is a flat surface's at normal incidence, and the colour is that of its mirror reflection in daylight. They and ε are means over polarisations. The film is free-standing and has that mean ε, and the sunlight is AM1.5G. The sphere is far smaller than the wavelength, and a value for a range is a mean over photon energy. The dip is the lowest clear local minimum from 390 to 750 nm, and its place is only rough.", "r²SCAN puts the filled d bands of Au too high, so any transitions from them begin too low, in a true metal by some tenths of an eV. r²SCAN misplaces the f levels of La, so the transitions from or to them are unreliable.", "The lowest plasmon is taken as the first energy at which ε₁ rises through zero with an ε₂ under 2, or under 5 if that zero is sharp. The strongest peak of energy loss can lie far higher. Over 8 eV ε₁ often grazes zero, so the plasmon can be many eV wide, and another zero could have counted. Its energy hasn't been tested against measurement."], "caution": "The crystal's structure or ground state is in some doubt; see the notes after the results.", "values": {"unscreened_plasma_energy_of_free_electrons_eV": 4.3, "least_unscreened_plasma_energy_over_polarisations_eV": 4.09, "polarisation_of_plasmon_and_onset": "along a", "lowest_plasmon_eV": 11.1, "interband_onset_eV": null, "reflectance_percent": {"450 nm": 39, "550 nm": 40, "633 nm": 46, "650 nm": 47}, "permittivity_at_633_nm": {"ε1": -0.78, "ε2": 12}, "dip_in_reflectance": {"wavelength_nm": 490, "reflectance_percent": 37}, "interband_ε2": {"0.5 eV": 52, "0.75 eV": 32, "1 eV": 23, "1.25 eV": 20, "1.5 eV": 14, "2 eV": 11, "3 eV": 12, "5 eV": 8.5}, "plasmonic_quality_−ε1/ε2_at_633_nm": 0.07, "colour_CIELAB": {"L*": 70, "a*": 5, "b*": 2, "C*": 5}, "sunlight_absorbed_by_an_opaque_piece_percent": 46, "daylight_through_a_10_nm_film_percent": 40, "width_of_hyperbolic_range_eV": 0.0, "absorption_of_a_small_sphere_in_water_um2_per_um3": {"400 to 700 nm": 19, "700 to 1350 nm": 8.3}, "mean_interband_ε2_from_800_to_2500_nm": 26}, "structure": {"cell": {"a": 4.114, "b": 15.003, "c": 3.876}, "sites": [["La", "4i", 0, 0.1255, 0], ["Pd", "4j", 0, 0.3115, 0.5], ["Au", "2c", 0.5, 0, 0.5]], "relaxed_in": "r²SCAN", "starting_structure": "a guess, made by putting other elements into another crystal's structure, and relaxing or resizing it with learned potentials"}, "ground_state": {"method": "r²SCAN", "program": "dft", "energy_above_hull_meV_per_atom": 3, "magnetic_order": "none"}, "notes_on_the_results": {"notes": ["The free electrons' plasma energy is 4.30 eV (4.5 along a, 4.2 along b and 4.1 along c). The plasmon is given for light polarised along a, where the crystal conducts best. That polarisation's ε₁ first rises through zero at 2.30 eV, but with an ε₂ of 8.6 that is too damped to count as a plasmon. The lowest zero that is sharp, or has little loss, is the plasmon at 11.10 eV.", "Up to 8 eV, the mean ε₂ of the transitions between bands has a local peak of 12 at 3.1 eV. For light polarised along a, the ε₂ of the transitions between bands is already over 1 at 0.3 eV, the lowest energy that is looked at, so no onset is given. A clear window, in which it stays under 1 just above the plasmon, is looked for only where the plasmon lies under 5 eV.", "At 633 nm, by axis, ε is −2.8 + 12i along a, 1.4 + 9.8i along b and −0.92 + 12i along c. Depending on the polarisation, it reflects 51% along a, 39% along b and 47% along c, a contrast of 12 points.", "The absorption of a small sphere of it in water has no strong, clear peak between 0.5 and 5 eV, but rises to 60 μm² per μm³ by 5 eV. The sphere's plasmon needs ε₁ near −3.5 and a small ε₂.", "From 3.69 eV to 4.41 eV, ε₁ is negative for one polarisation and positive for another, and that is the widest of several such stretches. But to count as hyperbolic it has to be larger in size than ε₂ in both, and no such range is 0.05 eV wide. Within that stretch it comes nearest at 3.92 eV, where ε is 1.6 + 9.9i along a, 0.50 + 8.0i along b and −1.3 + 11i along c.", "The remaining notes are on the crystal's structure and ground state.", "Learned potentials relaxed some other structures of this formula and put them higher, and DFT didn't calculate them, so one may still be lower."]}, "run_times": {"this_property": ["r²SCAN single point with independent-particle optics (5 atoms, 512 k-points, 68 empty bands): 25 min on 4 vCPUs (AMD EPYC)."]}}